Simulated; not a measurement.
{"formula": "NaNiPaSe3", "space_group": "Cmcm", "property": "relaxed structure and formation energy", "method": {"name": "r²SCAN", "program": "dft", "known_error": "On compounds of Pa to Cm in our tests, with or without rVV10, it missed over 50 measured formation enthalpies by 0.07 to 0.08 eV per atom and 147 volumes by 2.2% on average. Its competing phases and elements may have used any of our builds. Put on one zero, their energies agreed within 0.13 meV per atom in nine of ten, but about one magnetic run in fifty ended in another state."}, "notes": ["A learned potential took the relaxation's first steps, and DFT finished it. No distortion of lower symmetry was looked for, except any that an order of spins or orbitals brings, so the crystal may be unstable against one.", "The values with spin–orbit coupling rest on a further run, with no atom moved. All the others leave it out. With Pa to Cm we haven't tested the coupling's effect on the formation energy against measurement, and it can differ much between functionals and between programs.", "The hull is built from a list of measured and predicted phases of these elements, in the same method. Most of those were relaxed by a learned potential and then loosely by DFT, which in a few left the potential's cell as it was.", "In our tests the cohesive energies of 22 transition metals missed by 0.4 eV per atom on average, and a compound carries its elements' errors in proportion.", "In our tests the cohesive energies of Th to Cm missed by up to 1 eV per atom.", "A label such as Se1 counts that element's sites, in the structure's order.", "Our list of phases has no other structure of this formula, so none was compared.", "Few compounds of Pa have been made, so a missing competing phase is likelier than usual.", "Protactinium has no stable isotope, so this crystal is radioactive.", "With spin–orbit coupling a gap in r²SCAN is usually too narrow, so it needn't be nearer the real one than the gap without."], "caution": "Some of these results are doubtful; see the notes after them.", "structure": {"cell": {"a": 3.96, "b": 13.62, "c": 10.326}, "sites": [["Na", "4c", 0, 0.2477, 0.25], ["Ni", "4c", 0, 0.5227, 0.25], ["Pa", "4a", 0, 0, 0], ["Se", "4c", 0, 0.9203, 0.25], ["Se", "8f", 0, 0.3645, 0.5745]], "relaxed_in": "r²SCAN", "before_relaxation": {"source": "a calculated one from the Alexandria database", "space_group": "Cmcm", "cell": {"a": 3.979, "b": 13.782, "c": 10.34}, "sites": [["Na", "4c", 0, 0.2459, 0.25], ["Ni", "4c", 0, 0.5216, 0.25], ["Pa", "4a", 0, 0, 0], ["Se", "4c", 0, 0.9196, 0.25], ["Se", "8f", 0, 0.3655, 0.5735]]}}, "values": {"formation_energy_eV_per_atom": -1.295, "energy_above_hull_meV_per_atom": 0, "cohesive_energy_eV_per_atom": 4.58, "band_gap_eV": 0.51, "gap_is_direct": false, "least_direct_gap_eV": 0.58, "density_g_per_cm3": 6.56, "volume_Å3_per_atom": 23.2, "magnetic_order": "none", "formation_energy_with_spin_orbit_eV_per_atom": -1.303, "band_gap_with_spin_orbit_eV": 0.36, "least_direct_gap_with_spin_orbit_eV": 0.5, "dimensions_of_bonding": 3, "is_polar": false, "nearest_neighbours_Å": {"Ni–Se": 2.38, "Pa–Se": 2.8, "Na–Se": 3.07}, "neighbours": {"Na": "8 Se (2 at 3.07, 4 at 3.09 and 2 at 3.71 Å) and 3 Ni (2 at 3.65 and 1 at 3.75 Å)", "Ni": "4 Se (2 at 2.38 and 2 at 2.42 Å) and 4 Pa at 3.27 Å [NiSe₄ tetrahedron, angles 99 to 112°]", "Pa": "6 Se (2 at 2.80 and 4 at 2.81 Å) and 4 Ni at 3.27 Å [PaSe₆ octahedron]", "Se1": "2 Ni at 2.42 Å (110° apart), 2 Pa at 2.80 Å and 2 Na at 3.07 Å", "Se2": "1 Ni at 2.38 Å, 2 Pa at 2.81 Å and 3 Na (2 at 3.09 and 1 at 3.71 Å)"}, "shortest_distances_of_other_pairs_Å": {"Na–Na": 3.96, "Ni–Ni": 3.96, "Pa–Pa": 3.96}, "lowest_mixture_of_other_formulas": [{"formula": "Na3PaSe4", "space_group": "P2/c", "share_of_atoms": 0.444, "formation_energy_eV_per_atom": -1.55, "structure_is_by_analogy": true}, {"formula": "NiPa8Se17", "space_group": "C2/m", "share_of_atoms": 0.361, "formation_energy_eV_per_atom": -1.548, "structure_is_by_analogy": true}, {"formula": "Ni3Se2", "space_group": "R32", "share_of_atoms": 0.104, "formation_energy_eV_per_atom": -0.289, "structure_is_from": "the Materials Project"}, {"formula": "Ni", "share_of_atoms": 0.09}], "energy_above_that_mixture_meV_per_atom": -17}, "notes_on_the_results": {"notes": ["With a gap as narrow as this crystal's, r²SCAN can put the wrong valley lowest, as it does in Ge.", "Through its 8 Se, Na shares faces with 2 Na, edges with 4 Na, 3 Ni and 6 Pa, and corners with 4 Ni and 4 Pa. Through its 4 Se, Ni shares edges with 3 Na and 4 Pa, and corners with 4 Na and 2 Ni (Ni–Se–Ni 110°). Through its 6 Se, Pa shares edges with 6 Na, 4 Ni and 2 Pa, and corners with 4 Na and 2 Pa (Pa–Se–Pa 134°).", "The formation energy is relative to bcc Na, ferromagnetic fcc Ni, tetragonal Pa and trigonal Se.", "No lower state came from starting with parallel spins.", "The band gap is indirect, from Γ to the zone-boundary point k = (0.5, 0.5, 0). The least direct gap lies at the zone-boundary point k = (0, 1, 0). Here k is in the reciprocal axes of the conventional cell.", "Spin–orbit coupling changes the gap by at most a third, and on average narrows the direct gaps by under a third of the least one, so the bands are taken not to be inverted by it.", "At its size, the gap in r²SCAN is typically 20 to 40% too narrow, by our tests, and can be under half the real one."]}, "run_times": {"relaxation_and_ground_state": ["The learned potential PET-OMat, first guess at the structure, which DFT may not use (12 atoms): 7 s on 4 vCPUs (AMD EPYC).", "r²SCAN single point, 6 runs (12 atoms): from 11 s (40 k-points, light settings) to 28 s (192 k-points) on 4 vCPUs (Intel Xeon), summing to 2.1 min.", "r²SCAN relaxation (12 atoms, 80 k-points, 6 steps): 10 s on 16 vCPUs (Intel Xeon).", "r²SCAN single point with band energies (12 atoms, 96 k-points, bands at 99 k-points): 17 s on 16 vCPUs (Intel Xeon).", "r²SCAN single point with band energies (12 atoms, 96 k-points, bands at 22 k-points): 25 s on 4 vCPUs (Intel Xeon).", "r²SCAN+SOC single point with band energies, 2 runs (12 atoms, 40 k-points): 14 s (bands at 12 k-points) and 23 s (with a search for the band edges over many further k-points) on 16 vCPUs (Intel Xeon).", "Together these used 27 vCPU-minutes."]}}